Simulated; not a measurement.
{"formula": "Pt2AuTe3", "space_group": "P-3m1", "property": "orbital make-up of the electronic states", "method": {"name": "r²SCAN, with Löwdin's projections of the states", "program": "our DFT code", "known_error": "In our tests on 61 crystals, our DFT code and VASP agreed within 0.05 eV on a centre and 1 point on a share nine times in ten, but another choice of orbitals often changes a share by 10 to 60% of itself, and typically moves a centre by 0.1 eV, or by 0.3 for an early metal's d and 0.7 for a metal's p."}, "notes": ["Our DFT code projects the states on free atoms' orbitals, made orthogonal by Löwdin's method, and our own script averages over energy, so counts and shares are approximate.", "A shell's centre is the mean energy of the middle 80% of its filled states, over all its element's atoms, and its marks are the means around their 10% and 90% points. Its count includes its share of the bonds, so a formally empty shell has one too.", "Energies are from the Fermi level, and states are counted down to −12 eV, or −17 for Te 5s and Te 5p. A shell may have gaps between its marks, so its centre is a mean and needn't be a level. Weight in a distant band can pull a mark far out, and the centre too.", "Densities of states are of both spins, and are converged to about 5%, except beside narrow peaks and in dips. Those at the Fermi level are averaged over about 0.1 eV, so beside a steep edge they take in its tail.", "The rest of the states lies in shells that aren't named, such as most elements' outer s, or in no orbital, as between the atoms. Most metals' empty p shells aren't projected on, so their neighbours' counts and shares take in part of that weight.", "These states are calculated without spin–orbit coupling, which would split Au 5d, Pt 5d and Te 5p."], "structure": {"cell": {"a": 7.928, "c": 5.223}, "sites": [["Pt", "1a", 0, 0, 0], ["Pt", "3e", 0.5, 0, 0], ["Au", "2d", "1/3", "2/3", 0.3259], ["Te", "6i", 0.1751, 0.8249, 0.7421]], "relaxed_in": "r²SCAN", "starting_structure": "a calculated one from the Alexandria database"}, "values": {"filled_shells": {"Pt 5d": {"electrons_per_atom": 9.0, "centre_eV": -3.3, "lower_mark_eV": -5.3, "upper_mark_eV": -1.5}, "Au 5d": {"electrons_per_atom": 9.7, "centre_eV": -3.44, "lower_mark_eV": -4.8, "upper_mark_eV": -2.0}, "Te 5s": {"electrons_per_atom": 1.9, "centre_eV": -11.53, "lower_mark_eV": -12.7, "upper_mark_eV": -6.0}, "Te 5p": {"electrons_per_atom": 4.1, "centre_eV": -3.41, "lower_mark_eV": -6.0, "upper_mark_eV": -0.6}}, "states_at_the_fermi_level_per_eV_per_atom": 0.36, "mean_states_per_eV_per_atom_in_ranges_from_the_fermi_level": {"−1.5 to 0 eV": 0.71, "−0.3 to 0 eV": 0.53, "0 to 0.3 eV": 0.23, "0 to 1.5 eV": 0.25}, "shares_at_the_fermi_level_percent": {"Te 5p": 55, "Pt 5d": 21, "Au 5d": 10, "Te 5s": 3, "the rest": 11}, "states_at_the_fermi_level_per_eV_per_atom_of_its_element": {"Pt 5d": 0.22, "Au 5d": 0.22, "Te 5s": 0.019, "Te 5p": 0.39}}, "ground_state": {"method": "r²SCAN", "program": "our DFT code", "energy_above_hull_meV_per_atom": 64, "magnetic_order": "none"}, "notes_on_the_results": {"notes": ["Within 1.5 eV of the Fermi level the density of states, per eV and atom and averaged over about 0.1 eV, is highest (0.99) at −1.05 eV. Within 1.5 eV of the Fermi level it is lowest (0.16) at +0.80 eV."]}, "run_times": {"this_property": ["Our DFT code, r²SCAN single point with density of states (12 atoms, 175 k-points, 1,300-point k-mesh for the density of states): 34 s on 16 vCPUs (Intel Xeon)."]}}